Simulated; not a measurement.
{"formula": "Ru2FeGa", "space_group": "Fm-3m", "property": "magnetic moments under pressure", "method": {"name": "r²SCAN, from cells of slightly less and more volume with the shape and atoms relaxed, at 0 K", "program": "dft", "known_error": "In our tests of r²SCAN on three strongly magnetic metals, the net moment's fall with pressure was within 12% of the measured one in two of them, but three times too small in YFe₂, and in 29 crystals whose d ln m/d ln V was 1 or more, another meta-GGA found no magnetic order in half, and typically differed by a factor of two in the rest."}, "notes": ["The remaining notes are on the crystal's structure and ground state.", "r²SCAN can give a metal moments that are too large, or that the real one lacks, and can choose the wrong order."], "caution": "The crystal's structure or ground state is in some doubt; see the notes after the results.", "values": {"log_moment_slope_with_log_volume": 0.78, "hydrostatic_bulk_modulus_GPa": 235}, "structure": {"cell": {"a": 5.952}, "sites": [["Ru", "8c", 0.25, 0.25, 0.25], ["Fe", "4a", 0, 0, 0], ["Ga", "4b", 0.5, 0.5, 0.5]], "relaxed_in": "r²SCAN", "starting_structure": "a calculated one from the Materials Project"}, "ground_state": {"method": "r²SCAN", "program": "dft", "energy_above_hull_meV_per_atom": 0, "magnetic_order": "antiferromagnetic"}, "notes_on_the_results": {"notes": ["With 2% less and more volume (steps of 0.02 in ln V), and the shape and atoms relaxed, in the same magnetic order, the pressure changes by +4.94 and −4.48 GPa, which is a bulk modulus of 235 GPa.", "The integral of the spin density's size, which is 0.99 μB per atom, changes by −1.54% when squeezed and by +1.57% when stretched, so d ln m/d ln V is 0.78.", "The remaining notes are on the crystal's structure and ground state.", "In its magnetic order, a distortion strains the crystal by up to 0.2%, which is averaged out in the structure that is given."]}, "run_times": {"this_property": ["r²SCAN relaxation in a fixed cell, 5 runs (8 atoms, 864 k-points, spin-polarised): from 6 s to 30 s (both of those: 1 step) on 16 vCPUs, summing to 62 s."]}}